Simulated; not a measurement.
{"material": "Ti₃Rh₅ on AlP(001)", "family": "metallic compounds on III–V and II–VI semiconductors", "design": {"semiconductor": "AlP", "face": "(001)", "contact": "Ti3Rh5"}, "name": "Ti₃Rh₅ on AlP(001)", "semiconductor": "AlP", "semiconductor_face": "(001)", "contact": "Ti3Rh5", "contact_structure": "relaxed from COD 1523696", "contact_space_group": "Pbam", "spin": "none, so any magnetic order is left out", "terminating_element": null, "segregated_element": null, "method": "Periodic cells of alternating semiconductor and contact, each with two interfaces and its own orientation of the contact, which takes the strain. The learned potential PET-MAD chose each cell's endings and arrangement. Our DFT code then relaxed all but the semiconductor's middle in r²SCAN (PAW, 480 eV). A barrier joins r²SCAN's Fermi level to the bulk's HSE06 band edges through the electrostatic potential in that middle, with spin–orbit coupling in the valence edge. It and the interface energy are means of the cell's two interfaces. The interface energy is against the bulk semiconductor and the strained contact, whose strain energy is the learned potential's, at the chemical potentials given, which are in the middle of any range that is left free, and against the pure element for any added atoms. That with no reservoir has each cell at the potentials that favour it least, of those that the two crystals allow. A relaxation has settled once its forces are under 0.12 eV/Å and the next step promises under 0.03 eV, or once they are under 0.35 eV/Å and two steps have gained under 0.03 eV.", "check_against_measurements": {"summary": "This method failed its comparison with measurements on such contacts. Against 47 published barriers of cleanly laid contacts on III–V crystals, nearly all pure metals and two on an antimony-covered face, it was 0.30 eV off (root mean square), and 0.19 eV too low on average. The difference between two contacts on one crystal was 0.22 eV off, which is worse than the 0.17 eV of predicting none, though the difference between two semiconductors under one metal did beat that. These compounds, the ordered alloys and interface energies are unchecked. So these values are this method's, and aren't known to be a real contact's.", "properties": {}}, "notes": ["every interface is clean and at 0 K; the search lets the outer 3 to 4 Å of each crystal mix, which for a reactive metal can take up most or all of the contact, as that may be only 11 Å thick", "the search is short and can miss the lowest arrangement, and the barriers have no image lowering or band bending", "the k-mesh is shifted to leave out the zone's centre, so states at a band's very edge aren't sampled; a negative barrier means that the Fermi level lies in the band, and its size is rough", "VASP supplied the band edges' small steps from the k-mesh to the true extrema, and the spin–orbit shift"], "caution": "Some of these results are doubtful; see the notes after them.", "electron_barrier_eV": 0.7, "hole_barrier_eV": 1.56, "hse06_band_gap_eV": 2.26, "interface_energy_J_per_m2": 0.93, "interface_energy_with_no_reservoir_J_per_m2": 1.43, "values_are": "means over the cells", "cells_without_a_result": 0, "barrier_standard_error_eV": 0.11, "barrier_standard_error_is": "from these cells' scatter", "chemical_potentials_against_the_elements_eV": {"Al": -0.75, "P": -0.75, "Ti": -1.12, "Rh": -0.67}, "cells": [{"contact_face": "(010)", "contact_strains_percent": [1.9, -0.1], "area_angstrom2": 89.8, "formula": "Al54P54Rh74Ti43", "electron_barrier_eV": 0.62, "hole_barrier_eV": 1.64, "interface_energy_J_per_m2": 1.02, "k_mesh": [6, 2, 1], "largest_force_eV_per_angstrom": 0.142, "relaxation_settled": true, "thickest_mixed_layer_angstrom": 1.3, "contact_atoms": 117, "contact_atoms_over_3.6_angstrom_from_the_semiconductors": 79, "structure_from_the_learned_potential": {"lattice_angstrom": [[3.869, 3.869, 0.0], [-11.608, 11.608, 0.0], [-1.855, 5.712, 42.882]], "species": ["Ti", "Ti", "Ti", "Ti", "Rh", "Rh", "Rh", "Rh", "Rh", "Ti", "Al", "Rh", "Rh", "Ti", "Rh", "Ti", "Rh", "Rh", "Rh", "Al", "Al", "Al", "Al", "Rh", "Al", "P", "P", "P", "P", "P", "P", "Al", "Al", "Al", "Al", "Al", "Al", "P", "P", "P", "P", "P", "P", "Al", "Al", "Al", "Al", "Al", "Al", "P", "P", "P", "P", "P", "P", "Al", "Al", "Al", "Al", "Al", "Al", "P", "P", "P", "P", "P", "P", "Al", "Al", "Al", "Al", "Al", "Al", "P", "P", "P", "P", "P", "P", "Al", "Al", "Al", "Al", "Al", "Al", "P", "P", "P", "P", "P", "P", "Al", "Al", "Al", "Al", "Al", "Al", "P", "P", "P", "P", "P", "P", "Al", "Al", "Al", "Al", "Al", "Al", "P", "P", "P", "P", "P", "P", "Al", "Al", "Al", "Al", "Al", "Al", "P", "P", "Rh", "P", "P", "P", "P", "Rh", "Ti", "Ti", "Ti", "Ti", "Rh", "Rh", "Rh", "Rh", "Ti", "Ti", "Rh", "Rh", "Rh", "Ti", "Ti", "Rh", "Rh", "Rh", "Rh", "Rh", "Ti", "Ti", "Ti", "Ti", "Rh", "Rh", "Rh", "Rh", "Rh", "Rh", "Rh", "Rh", "Ti", "Ti", "Ti", "Ti", "Rh", "Rh", "Rh", "Rh", "Rh", "Rh", "Rh", "Rh", "Ti", "Ti", "Ti", "Ti", "Rh", "Rh", "Rh", "Rh", "Ti", "Ti", "Ti", "Ti", "Rh", "Rh", "Rh", "Rh", "Rh", "Rh", "Rh", "Rh", "Ti", "Ti", "Ti", "Ti", "Rh", "Rh", "Rh", "Rh", "Ti", "Ti", "Ti", "Ti", "Rh", "Rh", "Rh", "Rh", "Rh", "Rh", "Rh", "Rh", "Ti", "Ti", "Ti", "Ti", "Rh", "Rh", "Rh", "Rh", "Rh", "Rh", "Rh", "Rh"], "cartesian_positions_angstrom": [[-4.568, 5.697, -14.54], [-7.587, 8.684, -14.465], [-1.646, 2.764, -14.467], [-10.408, 11.503, -14.371], [-2.693, 7.557, -14.206], [-5.687, 10.596, -14.101], [0.196, 4.691, -14.136], [-8.475, 13.342, -14.026], [-5.511, 7.716, -13.343], [-3.534, 9.698, -13.186], [2.255, 3.868, -13.114], [-2.572, 4.794, -13.13], [0.398, 2.075, -12.937], [-0.676, 6.735, -13.057], [-8.304, 10.568, -12.748], [-6.451, 12.625, -12.62], [-4.219, 11.762, -11.856], [-1.419, 9.023, -11.97], [-11.222, 11.21, -11.801], [-6.004, 9.613, -11.863], [-9.216, 12.657, -11.784], [-0.519, 4.081, -11.803], [-3.516, 7.243, -11.871], [-2.149, 2.154, -11.796], [-3.397, 4.017, -10.888], [0.104, 1.609, -10.561], [-3.822, 9.768, -10.51], [-7.897, 9.729, -10.429], [-7.647, 13.405, -10.22], [-0.02, 5.642, -10.081], [-3.936, 6.022, -9.901], [-5.842, 9.728, -9.027], [2.067, 5.702, -8.991], [-9.654, 13.511, -8.956], [-9.655, 9.661, -8.828], [-2.126, 9.749, -8.815], [-1.911, 5.839, -8.715], [-1.886, 3.785, -7.555], [1.976, 3.823, -7.564], [-5.784, 11.574, -7.54], [-5.869, 7.849, -7.541], [-9.679, 11.617, -7.528], [-1.953, 7.811, -7.457], [-3.887, 11.619, -6.133], [-7.734, 11.607, -6.159], [-3.834, 3.867, -6.146], [-3.925, 7.746, -6.143], [0.01, -0.011, -6.147], [0.039, 3.863, -6.163], [-7.738, 9.673, -4.788], [-7.738, 13.542, -4.788], [-3.869, 5.804, -4.788], [-3.869, 9.673, -4.788], [0.0, 1.935, -4.788], [0.0, 5.804, -4.788], [-1.935, 9.673, -3.42], [-5.804, 9.673, -3.42], [1.935, 5.804, -3.42], [-1.935, 5.804, -3.42], [-5.804, 13.542, -3.42], [-9.673, 13.542, -3.42], [-5.804, 7.738, -2.052], [-5.804, 11.608, -2.052], [-1.935, 3.869, -2.052], [-1.935, 7.738, -2.052], [-9.673, 11.608, -2.052], [1.935, 3.869, -2.052], [-3.869, 3.869, -0.684], [-3.869, 7.738, -0.684], [0.0, 0.0, -0.684], [0.0, 3.869, -0.684], [-7.738, 7.738, -0.684], [-7.738, 11.608, -0.684], [-3.869, 5.804, 0.684], [-3.869, 9.673, 0.684], [0.0, 1.935, 0.684], [0.0, 5.804, 0.684], [-7.738, 9.673, 0.684], [-7.738, 13.542, 0.684], [1.935, 5.804, 2.052], [-1.935, 5.804, 2.052], [-5.804, 13.542, 2.052], [1.935, 1.935, 2.052], [-5.804, 5.804, 2.052], [-5.804, 9.673, 2.052], [-1.935, 3.869, 3.42], [-1.935, 7.738, 3.42], [-9.673, 11.608, 3.42], [1.935, 3.869, 3.42], [-5.804, 7.738, 3.42], [-5.804, 11.608, 3.42], [0.0, 0.0, 4.788], [0.0, 3.869, 4.788], [-7.738, 7.738, 4.788], [-7.738, 11.608, 4.788], [-3.869, 3.869, 4.788], [-3.869, 7.738, 4.788], [0.016, 1.93, 6.215], [0.018, 5.801, 6.171], [-7.775, 9.676, 6.154], [-7.768, 13.544, 6.192], [-3.845, 5.804, 6.139], [-3.86, 9.672, 6.132], [-5.812, 9.619, 7.443], [-5.783, 5.808, 7.464], [-1.923, 5.833, 7.513], [-9.7, 9.746, 7.545], [1.93, 5.791, 7.568], [-9.665, 13.527, 7.634], [-5.786, 11.577, 8.727], [-1.967, 3.909, 8.874], [-5.725, 7.705, 8.856], [-1.96, 7.792, 8.873], [1.966, 3.851, 9.019], [-9.755, 11.61, 9.082], [-3.867, 11.5, 10.042], [-7.61, 11.608, 10.161], [-0.06, 3.82, 10.238], [-3.909, 4.003, 10.248], [-3.844, 7.838, 10.325], [3.664, 4.075, 10.667], [-7.798, 9.505, 11.362], [-0.015, 5.834, 11.381], [-9.643, 11.075, 11.613], [-4.04, 9.876, 11.713], [-7.374, 13.257, 11.898], [-3.933, 5.729, 11.914], [-0.397, 2.3, 12.012], [-2.005, 7.105, 12.05], [1.883, 1.846, 12.874], [-1.439, 4.755, 13.01], [-7.027, 10.894, 13.069], [-4.47, 7.974, 13.113], [-2.15, 9.767, 13.195], [3.619, 4.009, 13.231], [0.612, 7.016, 13.268], [-5.126, 12.804, 13.351], [-4.313, 10.669, 14.312], [1.428, 4.802, 14.244], [-3.459, 5.753, 14.325], [-0.486, 2.824, 14.33], [-9.214, 11.561, 14.451], [-1.526, 7.651, 14.449], [-7.266, 13.517, 14.503], [-6.345, 8.671, 14.506], [2.169, 2.699, 15.406], [-0.741, 5.47, 15.434], [-3.64, 8.482, 15.474], [-6.457, 11.366, 15.521], [-5.465, 6.583, 15.882], [-8.35, 9.535, 15.91], [-2.588, 3.692, 15.862], [0.357, 0.821, 15.872], [-6.814, 13.986, 16.847], [1.846, 5.226, 16.698], [-1.055, 8.098, 16.84], [-3.904, 11.043, 16.789], [-8.738, 12.05, 17.156], [-0.074, 3.272, 17.097], [-2.999, 6.173, 17.095], [-5.845, 9.125, 17.189], [-6.426, 11.446, 18.125], [2.252, 2.752, 18.065], [-0.648, 5.624, 18.064], [-3.52, 8.511, 18.106], [-8.478, 9.392, 18.483], [0.208, 0.702, 18.443], [-2.68, 3.572, 18.436], [-5.576, 6.476, 18.465], [-7.336, 13.468, 19.559], [1.373, 4.753, 19.506], [-1.499, 7.642, 19.568], [-4.406, 10.548, 19.558], [-9.269, 11.534, 19.556], [-0.551, 2.826, 19.546], [-3.439, 5.706, 19.544], [-6.341, 8.615, 19.576], [-7.121, 10.764, 20.653], [1.58, 2.071, 20.64], [-1.302, 4.957, 20.637], [-4.194, 7.841, 20.65], [-5.304, 12.576, 21.023], [3.382, 3.897, 21.018], [0.525, 6.765, 21.025], [-2.381, 9.66, 21.03], [-9.761, 11.045, 21.946], [-1.0, 2.38, 21.984], [-3.903, 5.236, 21.964], [-6.833, 8.12, 21.962], [-7.824, 12.979, 22.299], [0.937, 4.317, 22.278], [-1.964, 7.169, 22.305], [-4.895, 10.053, 22.298], [-7.234, 10.644, 23.232], [1.453, 1.978, 23.24], [-1.402, 4.845, 23.249], [-4.303, 7.723, 23.243], [-5.18, 12.699, 23.594], [3.51, 4.02, 23.609], [0.638, 6.897, 23.628], [-2.248, 9.769, 23.615], [-7.335, 13.482, 24.681], [1.397, 4.792, 24.741], [-1.49, 7.636, 24.742], [-4.387, 10.556, 24.684], [-9.27, 11.55, 24.681], [-0.54, 2.856, 24.728], [-3.418, 5.703, 24.698], [-6.317, 8.616, 24.688], [-6.535, 11.328, 25.758], [2.131, 2.664, 25.814], [-0.73, 5.514, 25.855], [-3.617, 8.407, 25.806], [-8.352, 9.511, 26.115], [0.287, 0.86, 26.189], [-2.559, 3.679, 26.249], [-5.43, 6.567, 26.176], [-6.794, 14.028, 27.009], [1.781, 5.188, 27.262], [-1.032, 8.088, 27.206], [-3.904, 11.036, 27.065], [-8.754, 12.068, 27.38], [-0.164, 3.28, 27.548], [-2.97, 6.137, 27.392], [-5.833, 9.087, 27.448]]}, "structure_relaxed_in_r2scan": {"lattice_angstrom": [[3.869, 3.869, 0.0], [-11.608, 11.608, 0.0], [-1.88, 5.68, 42.905]], "species": ["Ti", "Ti", "Ti", "Ti", "Rh", "Rh", "Rh", "Rh", "Rh", "Ti", "Al", "Rh", "Rh", "Ti", "Rh", "Ti", "Rh", "Rh", "Rh", "Al", "Al", "Al", "Al", "Rh", "Al", "P", "P", "P", "P", "P", "P", "Al", "Al", "Al", "Al", "Al", "Al", "P", "P", "P", "P", "P", "P", "Al", "Al", "Al", "Al", "Al", "Al", "P", "P", "P", "P", "P", "P", "Al", "Al", "Al", "Al", "Al", "Al", "P", "P", "P", "P", "P", "P", "Al", "Al", "Al", "Al", "Al", "Al", "P", "P", "P", "P", "P", "P", "Al", "Al", "Al", "Al", "Al", "Al", "P", "P", "P", "P", "P", "P", "Al", "Al", "Al", "Al", "Al", "Al", "P", "P", "P", "P", "P", "P", "Al", "Al", "Al", "Al", "Al", "Al", "P", "P", "P", "P", "P", "P", "Al", "Al", "Al", "Al", "Al", "Al", "P", "P", "Rh", "P", "P", "P", "P", "Rh", "Ti", "Ti", "Ti", "Ti", "Rh", "Rh", "Rh", "Rh", "Ti", "Ti", "Rh", "Rh", "Rh", "Ti", "Ti", "Rh", "Rh", "Rh", "Rh", "Rh", "Ti", "Ti", "Ti", "Ti", "Rh", "Rh", "Rh", "Rh", "Rh", "Rh", "Rh", "Rh", "Ti", "Ti", "Ti", "Ti", "Rh", "Rh", "Rh", "Rh", "Rh", "Rh", "Rh", "Rh", "Ti", "Ti", "Ti", "Ti", "Rh", "Rh", "Rh", "Rh", "Ti", "Ti", "Ti", "Ti", "Rh", "Rh", "Rh", "Rh", "Rh", "Rh", "Rh", "Rh", "Ti", "Ti", "Ti", "Ti", "Rh", "Rh", "Rh", "Rh", "Ti", "Ti", "Ti", "Ti", "Rh", "Rh", "Rh", "Rh", "Rh", "Rh", "Rh", "Rh", "Ti", "Ti", "Ti", "Ti", "Rh", "Rh", "Rh", "Rh", "Rh", "Rh", "Rh", "Rh"], "cartesian_positions_angstrom": [[-4.57, 5.711, -14.584], [-7.564, 8.671, -14.481], [-1.659, 2.721, -14.487], [-10.472, 11.497, -14.373], [-2.706, 7.575, -14.262], [-5.686, 10.594, -14.149], [0.15, 4.626, -14.168], [-8.541, 13.37, -14.049], [-5.46, 7.728, -13.324], [-3.521, 9.69, -13.162], [2.201, 3.862, -13.077], [-2.591, 4.845, -13.14], [0.363, 2.083, -12.862], [-0.679, 6.734, -13.12], [-8.295, 10.535, -12.768], [-6.468, 12.599, -12.597], [-4.23, 11.785, -11.867], [-1.393, 9.01, -11.967], [-11.262, 11.199, -11.807], [-6.004, 9.632, -11.908], [-9.23, 12.621, -11.812], [-0.583, 4.101, -11.8], [-3.411, 7.168, -11.904], [-2.244, 2.156, -11.862], [-3.423, 3.977, -10.885], [0.097, 1.552, -10.515], [-3.827, 9.836, -10.494], [-7.898, 9.762, -10.45], [-7.636, 13.365, -10.24], [0.01, 5.592, -10.045], [-3.952, 6.011, -9.932], [-5.838, 9.743, -9.036], [2.09, 5.687, -8.974], [-9.645, 13.52, -8.965], [-9.649, 9.657, -8.85], [-2.12, 9.772, -8.816], [-1.919, 5.838, -8.746], [-1.894, 3.793, -7.555], [1.984, 3.814, -7.538], [-5.787, 11.584, -7.538], [-5.864, 7.862, -7.534], [-9.672, 11.616, -7.536], [-1.963, 7.808, -7.477], [-3.886, 11.619, -6.141], [-7.736, 11.608, -6.168], [-3.844, 3.866, -6.163], [-3.918, 7.747, -6.151], [0.022, -0.013, -6.152], [0.032, 3.863, -6.17], [-7.738, 9.673, -4.788], [-7.738, 13.542, -4.788], [-3.869, 5.804, -4.788], [-3.869, 9.673, -4.788], [0.0, 1.935, -4.788], [0.0, 5.804, -4.788], [-1.935, 9.673, -3.42], [-5.804, 9.673, -3.42], [1.935, 5.804, -3.42], [-1.935, 5.804, -3.42], [-5.804, 13.542, -3.42], [-9.673, 13.542, -3.42], [-5.804, 7.738, -2.052], [-5.804, 11.608, -2.052], [-1.935, 3.869, -2.052], [-1.935, 7.738, -2.052], [-9.673, 11.608, -2.052], [1.935, 3.869, -2.052], [-3.869, 3.869, -0.684], [-3.869, 7.738, -0.684], [0.0, 0.0, -0.684], [0.0, 3.869, -0.684], [-7.738, 7.738, -0.684], [-7.738, 11.608, -0.684], [-3.869, 5.804, 0.684], [-3.869, 9.673, 0.684], [0.0, 1.935, 0.684], [0.0, 5.804, 0.684], [-7.738, 9.673, 0.684], [-7.738, 13.542, 0.684], [1.935, 5.804, 2.052], [-1.935, 5.804, 2.052], [-5.804, 13.542, 2.052], [1.935, 1.935, 2.052], [-5.804, 5.804, 2.052], [-5.804, 9.673, 2.052], [-1.935, 3.869, 3.42], [-1.935, 7.738, 3.42], [-9.673, 11.608, 3.42], [1.935, 3.869, 3.42], [-5.804, 7.738, 3.42], [-5.804, 11.608, 3.42], [0.0, 0.0, 4.788], [0.0, 3.869, 4.788], [-7.738, 7.738, 4.788], [-7.738, 11.608, 4.788], [-3.869, 3.869, 4.788], [-3.869, 7.738, 4.788], [0.02, 1.937, 6.201], [0.012, 5.802, 6.159], [-7.773, 9.674, 6.147], [-7.76, 13.546, 6.179], [-3.843, 5.804, 6.13], [-3.869, 9.673, 6.126], [-5.818, 9.622, 7.458], [-5.787, 5.813, 7.452], [-1.924, 5.827, 7.516], [-9.695, 9.751, 7.554], [1.93, 5.799, 7.554], [-9.657, 13.536, 7.626], [-5.806, 11.58, 8.737], [-1.987, 3.901, 8.872], [-5.721, 7.696, 8.859], [-1.974, 7.799, 8.845], [1.968, 3.87, 8.996], [-9.755, 11.635, 9.057], [-3.873, 11.47, 10.037], [-7.628, 11.606, 10.189], [-0.056, 3.846, 10.211], [-3.942, 3.987, 10.242], [-3.828, 7.805, 10.334], [3.691, 4.186, 10.621], [-7.782, 9.505, 11.314], [-0.038, 5.834, 11.391], [-9.723, 11.058, 11.514], [-4.042, 9.838, 11.71], [-7.179, 13.092, 11.968], [-3.946, 5.71, 11.907], [-0.298, 2.336, 12.007], [-2.01, 7.071, 12.125], [2.007, 1.848, 12.77], [-1.452, 4.667, 12.977], [-7.06, 10.852, 13.061], [-4.46, 7.957, 13.135], [-2.141, 9.75, 13.188], [3.6, 4.083, 13.24], [0.543, 6.99, 13.312], [-5.102, 12.85, 13.313], [-4.308, 10.711, 14.261], [1.426, 4.792, 14.239], [-3.475, 5.744, 14.333], [-0.455, 2.84, 14.325], [-9.252, 11.568, 14.368], [-1.588, 7.618, 14.542], [-7.287, 13.512, 14.478], [-6.373, 8.688, 14.52], [2.137, 2.635, 15.41], [-0.77, 5.434, 15.46], [-3.695, 8.488, 15.496], [-6.487, 11.364, 15.513], [-5.489, 6.574, 15.893], [-8.398, 9.55, 15.926], [-2.604, 3.648, 15.885], [0.321, 0.765, 15.88], [-6.893, 13.901, 16.85], [1.808, 5.162, 16.698], [-1.063, 8.099, 16.843], [-3.959, 11.027, 16.762], [-8.815, 11.962, 17.108], [-0.106, 3.208, 17.076], [-3.01, 6.161, 17.081], [-5.891, 9.108, 17.176], [-6.471, 11.426, 18.118], [2.23, 2.695, 18.057], [-0.665, 5.577, 18.056], [-3.558, 8.496, 18.106], [-8.508, 9.37, 18.46], [0.18, 0.663, 18.424], [-2.692, 3.536, 18.426], [-5.606, 6.463, 18.446], [-7.314, 13.496, 19.598], [1.376, 4.739, 19.494], [-1.493, 7.64, 19.551], [-4.39, 10.574, 19.563], [-9.258, 11.548, 19.558], [-0.538, 2.825, 19.559], [-3.436, 5.706, 19.536], [-6.327, 8.637, 19.581], [-7.08, 10.809, 20.669], [1.626, 2.114, 20.663], [-1.255, 5.001, 20.649], [-4.144, 7.885, 20.656], [-5.253, 12.627, 21.034], [3.426, 3.958, 21.039], [0.585, 6.808, 21.036], [-2.326, 9.706, 21.036], [-9.707, 11.104, 21.96], [-0.919, 2.462, 22.008], [-3.838, 5.289, 21.962], [-6.762, 8.18, 21.97], [-7.775, 13.034, 22.31], [1.019, 4.4, 22.273], [-1.895, 7.232, 22.296], [-4.833, 10.116, 22.29], [-7.184, 10.682, 23.23], [1.489, 2.045, 23.252], [-1.335, 4.892, 23.245], [-4.249, 7.772, 23.233], [-5.135, 12.741, 23.584], [3.55, 4.078, 23.614], [0.688, 6.942, 23.629], [-2.198, 9.806, 23.607], [-7.32, 13.503, 24.683], [1.386, 4.79, 24.775], [-1.474, 7.642, 24.754], [-4.377, 10.556, 24.679], [-9.256, 11.57, 24.684], [-0.545, 2.865, 24.769], [-3.384, 5.734, 24.672], [-6.319, 8.604, 24.702], [-6.565, 11.293, 25.776], [2.109, 2.629, 25.857], [-0.776, 5.484, 25.89], [-3.652, 8.367, 25.831], [-8.374, 9.48, 26.109], [0.252, 0.838, 26.203], [-2.613, 3.659, 26.258], [-5.448, 6.506, 26.171], [-6.84, 13.975, 27.032], [1.746, 5.161, 27.279], [-1.13, 7.986, 27.258], [-3.949, 10.982, 27.074], [-8.8, 12.007, 27.41], [-0.201, 3.264, 27.607], [-3.096, 6.042, 27.408], [-5.87, 9.028, 27.453]]}}, {"contact_face": "(010)", "contact_strains_percent": [7.0, -4.8], "area_angstrom2": 89.8, "formula": "Al59P61Rh68Ti37", "electron_barrier_eV": 0.91, "hole_barrier_eV": 1.34, "interface_energy_J_per_m2": 0.96, "rough_electron_barriers_at_the_semiconductors_upper_and_lower_faces_from_the_field_in_its_middle_eV": [0.82, 1.01], "k_mesh": [4, 4, 1], "largest_force_eV_per_angstrom": 0.105, "relaxation_settled": true, "thickest_mixed_layer_angstrom": 2.0, "contact_atoms": 105, "contact_atoms_over_3.6_angstrom_from_the_semiconductors": 63, "structure_from_the_learned_potential": {"lattice_angstrom": [[3.869, 7.738, 0.0], [-7.738, 7.738, 0.0], [2.197, -4.344, 43.45]], "species": ["Rh", "Rh", "Rh", "Ti", "Rh", "Ti", "Ti", "Ti", "Rh", "Rh", "Rh", "Ti", "Rh", "Ti", "Ti", "Ti", "P", "P", "Rh", "Rh", "Rh", "Rh", "Rh", "Rh", "P", "P", "Rh", "P", "P", "P", "Rh", "Ti", "Al", "Al", "Al", "Al", "Al", "Al", "P", "P", "P", "P", "P", "P", "Al", "Al", "Al", "Al", "Al", "Al", "P", "P", "P", "P", "P", "P", "Al", "Al", "Al", "Al", "Al", "Al", "P", "P", "P", "P", "P", "P", "Al", "Al", "Al", "Al", "Al", "Al", "P", "P", "P", "P", "P", "P", "Al", "Al", "Al", "Al", "Al", "Al", "P", "P", "P", "P", "P", "P", "Al", "Al", "Al", "Al", "Al", "Al", "P", "P", "P", "P", "P", "P", "Al", "Al", "Al", "Al", "Al", "Al", "P", "P", "P", "P", "P", "P", "Al", "Al", "Al", "Al", "Al", "Al", "P", "P", "P", "P", "P", "P", "Al", "Al", "Al", "Al", "Al", "Al", "P", "P", "P", "P", "P", "P", "Al", "Rh", "Rh", "Al", "Al", "Rh", "Rh", "Rh", "Rh", "Al", "Al", "Rh", "Rh", "Ti", "Ti", "Ti", "Ti", "Rh", "Rh", "Rh", "Rh", "Ti", "Ti", "Rh", "Rh", "Ti", "Ti", "Rh", "Rh", "Rh", "Rh", "Rh", "Rh", "Ti", "Ti", "Ti", "Ti", "Rh", "Rh", "Rh", "Rh", "Rh", "Rh", "Rh", "Rh", "Ti", "Ti", "Ti", "Ti", "Rh", "Rh", "Rh", "Rh", "Ti", "Ti", "Ti", "Ti", "Rh", "Rh", "Rh", "Rh", "Rh", "Rh", "Rh", "Rh", "Ti", "Ti", "Ti", "Ti", "Rh", "Rh", "Rh", "Rh", "Rh", "Rh", "Rh", "Rh", "Ti", "Ti", "Ti", "Ti", "Rh", "Rh", "Rh", "Rh"], "cartesian_positions_angstrom": [[0.006, 1.726, -16.935], [1.938, 5.751, -16.932], [-0.898, 11.467, -16.875], [-3.352, 12.493, -16.889], [-2.878, 7.599, -16.794], [-0.533, 6.612, -16.869], [-2.378, 2.718, -16.686], [-5.254, 8.626, -16.513], [-3.303, 10.191, -15.74], [-0.399, 4.266, -15.736], [1.191, 8.121, -15.65], [-5.664, 11.532, -15.466], [-5.607, 6.324, -15.4], [-3.016, 5.312, -15.277], [-1.074, 9.123, -15.282], [3.573, 7.222, -15.253], [0.302, 2.178, -14.76], [-1.498, 11.81, -14.736], [-1.024, 6.574, -14.363], [-3.531, 7.692, -14.124], [-1.97, 2.645, -14.084], [1.608, 5.952, -14.069], [-3.642, 12.462, -14.041], [-5.185, 9.852, -13.744], [-5.765, 7.528, -13.344], [1.742, 8.228, -13.235], [-2.163, 10.383, -13.123], [-2.174, 4.681, -13.005], [-1.682, 8.176, -12.816], [1.918, 4.103, -12.778], [0.115, 1.097, -12.777], [-4.732, 5.355, -12.749], [-4.184, 14.236, -12.388], [0.116, 10.444, -12.344], [-0.212, 3.913, -11.67], [-3.753, 7.825, -11.605], [-3.779, 11.598, -11.56], [0.167, 7.603, -11.492], [0.004, 1.886, -10.444], [-3.954, 5.794, -10.38], [-3.854, 9.676, -10.217], [-3.908, 13.508, -10.181], [0.119, 9.582, -10.18], [-0.017, 5.725, -10.171], [-5.882, 9.697, -8.964], [-1.798, 1.898, -8.928], [-2.018, 5.8, -8.932], [-5.801, 5.888, -8.91], [-1.884, 9.68, -8.889], [1.91, 5.768, -8.815], [-1.929, 3.858, -7.561], [-1.915, 11.645, -7.557], [-1.953, 7.732, -7.538], [-5.818, 7.791, -7.531], [1.95, 7.734, -7.507], [-5.81, 11.568, -7.5], [0.003, -0.002, -6.142], [-0.016, 3.873, -6.153], [-0.005, 7.737, -6.162], [0.014, 11.604, -6.167], [-3.882, 7.747, -6.158], [-3.85, 11.602, -6.164], [0.0, 1.935, -4.788], [0.0, 5.804, -4.788], [0.0, 9.673, -4.788], [-3.869, 5.804, -4.788], [-3.869, 9.673, -4.788], [-3.869, 13.542, -4.788], [-5.804, 5.804, -3.42], [-5.804, 9.673, -3.42], [1.935, 5.804, -3.42], [1.935, 9.673, -3.42], [-1.935, 5.804, -3.42], [-1.935, 9.673, -3.42], [-5.804, 7.738, -2.052], [-5.804, 11.608, -2.052], [1.935, 7.738, -2.052], [-1.935, 3.869, -2.052], [-1.935, 7.738, -2.052], [-1.935, 11.608, -2.052], [0.0, 11.608, -0.684], [-3.869, 7.738, -0.684], [-3.869, 11.608, -0.684], [0.0, 0.0, -0.684], [0.0, 3.869, -0.684], [0.0, 7.738, -0.684], [-3.869, 5.804, 0.684], [-3.869, 9.673, 0.684], [-3.869, 13.542, 0.684], [0.0, 1.935, 0.684], [0.0, 5.804, 0.684], [0.0, 9.673, 0.684], [1.935, 9.673, 2.052], [-1.935, 5.804, 2.052], [-1.935, 9.673, 2.052], [-1.935, 13.542, 2.052], [-5.804, 9.673, 2.052], [1.935, 5.804, 2.052], [-1.935, 3.869, 3.42], [-1.935, 7.738, 3.42], [-1.935, 11.608, 3.42], [-5.804, 7.738, 3.42], [-5.804, 11.608, 3.42], [1.935, 7.738, 3.42], [0.0, 0.0, 4.788], [0.0, 3.869, 4.788], [0.0, 7.738, 4.788], [-3.869, 3.869, 4.788], [-3.869, 7.738, 4.788], [-3.869, 11.608, 4.788], [-0.023, 1.938, 6.153], [0.009, 5.802, 6.151], [0.013, 9.688, 6.179], [-3.851, 5.794, 6.181], [-3.89, 9.666, 6.153], [-3.864, 13.541, 6.153], [-1.95, 9.664, 7.505], [-5.838, 9.671, 7.513], [1.94, 5.78, 7.518], [-1.938, 13.532, 7.528], [-1.898, 5.796, 7.548], [-1.918, 1.984, 7.571], [1.823, 7.727, 8.863], [-5.907, 7.739, 8.886], [-1.936, 11.579, 8.888], [-1.988, 7.743, 8.898], [-5.743, 11.586, 8.898], [-1.742, 3.921, 9.002], [-3.802, 3.899, 10.13], [-3.945, 7.837, 10.223], [3.703, 7.67, 10.235], [-0.079, 7.804, 10.294], [-3.84, 11.564, 10.342], [0.23, 3.874, 10.489], [-4.166, 5.806, 11.465], [0.218, 9.765, 11.543], [-4.258, 13.477, 11.669], [0.203, 1.795, 11.692], [-3.919, 9.633, 11.782], [-0.232, 6.174, 12.048], [-6.064, 7.004, 12.38], [1.436, 4.78, 12.603], [2.054, 9.19, 12.808], [-1.523, 10.546, 12.896], [-2.473, 6.539, 12.915], [-5.755, 9.34, 13.214], [-4.709, 5.193, 13.703], [-0.406, 7.999, 13.828], [-3.118, 8.924, 13.845], [1.994, 6.889, 13.832], [0.013, 2.967, 13.924], [-3.529, 13.373, 13.961], [-2.295, 4.052, 14.076], [-0.471, 5.583, 14.823], [-3.525, 11.151, 14.927], [-5.29, 7.404, 14.962], [1.395, 9.467, 15.086], [-0.13, 0.658, 15.135], [1.812, 4.526, 15.278], [-1.096, 10.415, 15.332], [-2.893, 6.61, 15.336], [-6.028, 9.985, 16.278], [-3.187, 4.327, 16.342], [1.205, 7.165, 16.343], [-1.782, 12.916, 16.357], [-1.185, 8.153, 16.391], [-4.123, 13.888, 16.383], [-0.694, 3.294, 16.387], [-3.628, 9.046, 16.518], [-1.314, 5.834, 17.475], [0.592, 9.741, 17.525], [-4.299, 11.594, 17.484], [-6.219, 7.744, 17.432], [0.995, 4.935, 17.795], [-0.916, 1.088, 17.803], [-1.923, 10.777, 17.847], [-3.854, 6.873, 17.872], [2.924, 6.427, 18.73], [1.009, 2.544, 18.684], [-3.82, 4.505, 18.757], [-1.896, 8.363, 18.773], [0.528, 7.412, 19.153], [-1.396, 3.533, 19.154], [-2.393, 13.196, 19.137], [-4.333, 9.326, 19.184], [-1.415, 5.929, 20.064], [0.524, 9.8, 20.09], [-4.331, 11.728, 20.07], [-6.269, 7.849, 20.056], [1.071, 4.855, 20.398], [-0.855, 0.993, 20.402], [-1.821, 10.658, 20.417], [-3.754, 6.799, 20.428], [1.235, 7.142, 21.507], [-0.704, 3.276, 21.518], [-1.66, 12.936, 21.499], [-3.613, 9.084, 21.534], [-1.186, 8.116, 21.529], [-3.106, 4.246, 21.541], [-4.084, 13.911, 21.507], [-6.045, 10.036, 21.498], [-0.554, 5.556, 22.629], [1.414, 9.433, 22.645], [-3.439, 11.368, 22.614], [-5.398, 7.479, 22.607], [1.942, 4.481, 22.954], [0.014, 0.621, 22.976], [-0.932, 10.293, 22.991], [-2.883, 6.434, 22.966], [1.956, 6.868, 23.854], [-0.012, 3.006, 23.904], [-4.815, 4.945, 23.86], [-2.856, 8.822, 23.881], [-0.427, 7.879, 24.275], [-2.432, 3.991, 24.414], [-3.378, 13.655, 24.31], [-5.318, 9.783, 24.232], [-0.448, 5.426, 25.209], [1.492, 9.387, 25.234], [-3.365, 11.276, 25.176], [-5.291, 7.384, 25.185], [1.935, 4.594, 25.558], [-0.072, 0.651, 25.608], [-0.927, 10.431, 25.628], [-2.899, 6.5, 25.562]]}, "structure_relaxed_in_r2scan": {"lattice_angstrom": [[3.869, 7.738, 0.0], [-7.738, 7.738, 0.0], [2.167, -4.356, 43.454]], "species": ["Rh", "Rh", "Rh", "Ti", "Rh", "Ti", "Ti", "Ti", "Rh", "Rh", "Rh", "Ti", "Rh", "Ti", "Ti", "Ti", "P", "P", "Rh", "Rh", "Rh", "Rh", "Rh", "Rh", "P", "P", "Rh", "P", "P", "P", "Rh", "Ti", "Al", "Al", "Al", "Al", "Al", "Al", "P", "P", "P", "P", "P", "P", "Al", "Al", "Al", "Al", "Al", "Al", "P", "P", "P", "P", "P", "P", "Al", "Al", "Al", "Al", "Al", "Al", "P", "P", "P", "P", "P", "P", "Al", "Al", "Al", "Al", "Al", "Al", "P", "P", "P", "P", "P", "P", "Al", "Al", "Al", "Al", "Al", "Al", "P", "P", "P", "P", "P", "P", "Al", "Al", "Al", "Al", "Al", "Al", "P", "P", "P", "P", "P", "P", "Al", "Al", "Al", "Al", "Al", "Al", "P", "P", "P", "P", "P", "P", "Al", "Al", "Al", "Al", "Al", "Al", "P", "P", "P", "P", "P", "P", "Al", "Al", "Al", "Al", "Al", "Al", "P", "P", "P", "P", "P", "P", "Al", "Rh", "Rh", "Al", "Al", "Rh", "Rh", "Rh", "Rh", "Al", "Al", "Rh", "Rh", "Ti", "Ti", "Ti", "Ti", "Rh", "Rh", "Rh", "Rh", "Ti", "Ti", "Rh", "Rh", "Ti", "Ti", "Rh", "Rh", "Rh", "Rh", "Rh", "Rh", "Ti", "Ti", "Ti", "Ti", "Rh", "Rh", "Rh", "Rh", "Rh", "Rh", "Rh", "Rh", "Ti", "Ti", "Ti", "Ti", "Rh", "Rh", "Rh", "Rh", "Ti", "Ti", "Ti", "Ti", "Rh", "Rh", "Rh", "Rh", "Rh", "Rh", "Rh", "Rh", "Ti", "Ti", "Ti", "Ti", "Rh", "Rh", "Rh", "Rh", "Rh", "Rh", "Rh", "Rh", "Ti", "Ti", "Ti", "Ti", "Rh", "Rh", "Rh", "Rh"], "cartesian_positions_angstrom": [[0.074, 1.757, -16.915], [1.921, 5.776, -16.937], [-0.894, 11.456, -16.892], [-3.371, 12.509, -16.874], [-2.866, 7.614, -16.795], [-0.557, 6.623, -16.89], [-2.377, 2.696, -16.696], [-5.23, 8.627, -16.492], [-3.294, 10.212, -15.762], [-0.435, 4.252, -15.752], [1.171, 8.126, -15.633], [-5.671, 11.592, -15.425], [-5.634, 6.326, -15.444], [-3.053, 5.282, -15.305], [-1.072, 9.146, -15.253], [3.563, 7.24, -15.252], [0.28, 2.208, -14.739], [-1.523, 11.804, -14.771], [-1.061, 6.526, -14.385], [-3.564, 7.675, -14.126], [-1.989, 2.632, -14.125], [1.608, 5.96, -14.007], [-3.625, 12.479, -14.008], [-5.216, 9.815, -13.811], [-5.798, 7.5, -13.368], [1.738, 8.236, -13.212], [-2.075, 10.442, -13.074], [-2.151, 4.694, -13.032], [-1.694, 8.197, -12.874], [1.95, 4.068, -12.766], [0.122, 1.12, -12.785], [-4.728, 5.362, -12.766], [-4.182, 14.257, -12.37], [0.176, 10.55, -12.248], [-0.199, 3.902, -11.671], [-3.75, 7.809, -11.604], [-3.729, 11.617, -11.535], [0.135, 7.623, -11.491], [0.009, 1.886, -10.434], [-3.942, 5.77, -10.385], [-3.842, 9.667, -10.227], [-3.933, 13.516, -10.167], [0.111, 9.561, -10.144], [-0.019, 5.729, -10.193], [-5.873, 9.702, -8.974], [-1.79, 1.889, -8.913], [-2.014, 5.79, -8.939], [-5.803, 5.884, -8.927], [-1.892, 9.676, -8.878], [1.893, 5.768, -8.807], [-1.93, 3.854, -7.555], [-1.922, 11.649, -7.559], [-1.951, 7.72, -7.539], [-5.81, 7.788, -7.541], [1.95, 7.732, -7.494], [-5.814, 11.565, -7.499], [0.011, -0.004, -6.148], [-0.016, 3.871, -6.154], [-0.007, 7.736, -6.161], [0.007, 11.604, -6.172], [-3.879, 7.746, -6.163], [-3.855, 11.605, -6.166], [0.0, 1.935, -4.788], [0.0, 5.804, -4.788], [0.0, 9.673, -4.788], [-3.869, 5.804, -4.788], [-3.869, 9.673, -4.788], [-3.869, 13.542, -4.788], [-5.804, 5.804, -3.42], [-5.804, 9.673, -3.42], [1.935, 5.804, -3.42], [1.935, 9.673, -3.42], [-1.935, 5.804, -3.42], [-1.935, 9.673, -3.42], [-5.804, 7.738, -2.052], [-5.804, 11.608, -2.052], [1.935, 7.738, -2.052], [-1.935, 3.869, -2.052], [-1.935, 7.738, -2.052], [-1.935, 11.608, -2.052], [0.0, 11.608, -0.684], [-3.869, 7.738, -0.684], [-3.869, 11.608, -0.684], [0.0, 0.0, -0.684], [0.0, 3.869, -0.684], [0.0, 7.738, -0.684], [-3.869, 5.804, 0.684], [-3.869, 9.673, 0.684], [-3.869, 13.542, 0.684], [0.0, 1.935, 0.684], [0.0, 5.804, 0.684], [0.0, 9.673, 0.684], [1.935, 9.673, 2.052], [-1.935, 5.804, 2.052], [-1.935, 9.673, 2.052], [-1.935, 13.542, 2.052], [-5.804, 9.673, 2.052], [1.935, 5.804, 2.052], [-1.935, 3.869, 3.42], [-1.935, 7.738, 3.42], [-1.935, 11.608, 3.42], [-5.804, 7.738, 3.42], [-5.804, 11.608, 3.42], [1.935, 7.738, 3.42], [0.0, 0.0, 4.788], [0.0, 3.869, 4.788], [0.0, 7.738, 4.788], [-3.869, 3.869, 4.788], [-3.869, 7.738, 4.788], [-3.869, 11.608, 4.788], [-0.022, 1.938, 6.153], [0.013, 5.799, 6.156], [0.015, 9.685, 6.174], [-3.852, 5.794, 6.18], [-3.889, 9.671, 6.156], [-3.86, 13.538, 6.156], [-1.944, 9.672, 7.504], [-5.838, 9.685, 7.519], [1.95, 5.767, 7.524], [-1.934, 13.53, 7.535], [-1.901, 5.784, 7.547], [-1.92, 1.97, 7.571], [1.832, 7.711, 8.868], [-5.892, 7.749, 8.875], [-1.926, 11.577, 8.904], [-1.973, 7.744, 8.878], [-5.746, 11.59, 8.93], [-1.748, 3.899, 8.995], [-3.79, 3.876, 10.152], [-3.925, 7.848, 10.201], [3.721, 7.701, 10.233], [-0.077, 7.768, 10.288], [-3.828, 11.552, 10.356], [0.202, 3.929, 10.509], [-4.106, 5.827, 11.438], [0.251, 9.709, 11.555], [-4.23, 13.49, 11.662], [0.222, 1.834, 11.681], [-3.886, 9.608, 11.785], [-0.289, 6.085, 11.995], [-6.035, 7.0, 12.355], [1.523, 4.877, 12.661], [2.101, 9.204, 12.798], [-1.529, 10.558, 12.865], [-2.487, 6.566, 12.968], [-5.734, 9.337, 13.204], [-4.727, 5.197, 13.628], [-0.336, 8.104, 13.657], [-3.087, 8.909, 13.873], [2.032, 6.948, 13.898], [0.018, 3.018, 13.919], [-3.52, 13.364, 13.962], [-2.316, 4.093, 14.133], [-0.459, 5.641, 14.732], [-3.494, 11.145, 14.936], [-5.331, 7.44, 14.954], [1.388, 9.486, 15.098], [-0.123, 0.691, 15.14], [1.83, 4.541, 15.272], [-1.013, 10.482, 15.268], [-3.072, 6.509, 15.393], [-6.021, 9.997, 16.227], [-3.086, 4.27, 16.481], [1.165, 7.182, 16.34], [-1.74, 12.926, 16.346], [-1.306, 8.179, 16.159], [-4.126, 13.895, 16.381], [-0.653, 3.323, 16.383], [-3.732, 9.005, 16.511], [-1.238, 5.888, 17.441], [0.551, 9.662, 17.539], [-4.275, 11.573, 17.481], [-6.227, 7.728, 17.445], [1.009, 4.931, 17.815], [-0.923, 1.089, 17.802], [-1.922, 10.742, 17.822], [-3.86, 6.846, 17.915], [2.94, 6.423, 18.707], [1.048, 2.537, 18.654], [-3.85, 4.46, 18.795], [-1.856, 8.355, 18.666], [0.552, 7.398, 19.169], [-1.386, 3.528, 19.124], [-2.398, 13.176, 19.129], [-4.295, 9.307, 19.196], [-1.398, 5.914, 20.021], [0.524, 9.787, 20.077], [-4.33, 11.708, 20.048], [-6.265, 7.832, 20.027], [1.092, 4.832, 20.393], [-0.852, 0.969, 20.387], [-1.827, 10.616, 20.397], [-3.699, 6.783, 20.436], [1.222, 7.141, 21.523], [-0.701, 3.264, 21.488], [-1.646, 12.924, 21.467], [-3.632, 9.085, 21.556], [-1.199, 8.104, 21.519], [-3.09, 4.242, 21.537], [-4.084, 13.911, 21.499], [-6.055, 10.025, 21.486], [-0.584, 5.55, 22.624], [1.387, 9.452, 22.658], [-3.452, 11.396, 22.618], [-5.435, 7.486, 22.6], [1.929, 4.485, 22.96], [-0.005, 0.63, 22.987], [-0.942, 10.3, 22.996], [-2.89, 6.446, 22.996], [1.932, 6.878, 23.86], [-0.056, 3.012, 23.892], [-4.853, 4.954, 23.838], [-2.876, 8.847, 23.888], [-0.468, 7.871, 24.291], [-2.479, 4.009, 24.432], [-3.402, 13.66, 24.325], [-5.348, 9.806, 24.222], [-0.482, 5.44, 25.183], [1.464, 9.4, 25.232], [-3.378, 11.284, 25.158], [-5.316, 7.409, 25.165], [1.891, 4.587, 25.54], [-0.131, 0.641, 25.596], [-0.974, 10.438, 25.6], [-2.966, 6.521, 25.565]]}}, {"contact_face": "(110)", "contact_strains_percent": [-0.9, -5.8], "area_angstrom2": 89.8, "formula": "Al48P54Rh56Ti29", "electron_barrier_eV": 0.56, "hole_barrier_eV": 1.7, "interface_energy_J_per_m2": 0.79, "rough_electron_barriers_at_the_semiconductors_upper_and_lower_faces_from_the_field_in_its_middle_eV": [0.65, 0.46], "depth_of_the_deepest_atom_whose_bonding_differs_from_the_bulks_angstrom": 4.0, "k_mesh": [4, 2, 1], "largest_force_eV_per_angstrom": 0.042, "relaxation_settled": true, "thickest_mixed_layer_angstrom": 1.8, "contact_atoms": 85, "contact_atoms_over_3.6_angstrom_from_the_semiconductors": 44, "structure_from_the_learned_potential": {"lattice_angstrom": [[7.738, 0.0, 0.0], [0.0, 11.608, 0.0], [-1.959, -4.2, 36.05]], "species": ["Rh", "Rh", "Rh", "Rh", "Ti", "Ti", "Ti", "Ti", "Rh", "Rh", "Ti", "Ti", "Rh", "Rh", "Rh", "Rh", "Rh", "Rh", "Ti", "Rh", "Rh", "Rh", "Rh", "Ti", "Ti", "P", "P", "P", "P", "P", "P", "Rh", "Rh", "Al", "Al", "Al", "Al", "Al", "Al", "P", "P", "P", "P", "P", "P", "Al", "Al", "Al", "Al", "Al", "Al", "P", "P", "P", "P", "P", "P", "Al", "Al", "Al", "Al", "Al", "Al", "P", "P", "P", "P", "P", "P", "Al", "Al", "Al", "Al", "Al", "Al", "P", "P", "P", "P", "P", "P", "Al", "Al", "Al", "Al", "Al", "Al", "P", "P", "P", "P", "P", "P", "Al", "Al", "Al", "Al", "Al", "Al", "P", "P", "P", "P", "P", "P", "Al", "Al", "Al", "Al", "Al", "Al", "P", "P", "P", "P", "P", "P", "Al", "Al", "Al", "Al", "Al", "Al", "P", "P", "P", "P", "Rh", "Rh", "P", "P", "Rh", "Rh", "Rh", "Rh", "Ti", "Ti", "Rh", "Rh", "Rh", "Rh", "Ti", "Ti", "Rh", "Rh", "Rh", "Rh", "Ti", "Ti", "Rh", "Rh", "Rh", "Rh", "Ti", "Ti", "Rh", "Rh", "Rh", "Rh", "Ti", "Ti", "Ti", "Ti", "Rh", "Rh", "Rh", "Rh", "Ti", "Ti", "Rh", "Rh", "Rh", "Rh", "Ti", "Ti", "Rh", "Rh", "Rh", "Rh", "Ti", "Ti", "Rh", "Rh", "Rh", "Rh", "Ti", "Ti"], "cartesian_positions_angstrom": [[1.962, 6.186, -14.677], [5.828, 6.138, -14.612], [7.732, 8.073, -14.57], [3.968, 8.06, -14.348], [1.948, 3.622, -14.074], [5.82, 3.638, -14.065], [5.859, 9.451, -13.907], [1.949, 9.258, -13.8], [3.856, 10.886, -13.545], [0.063, 10.869, -13.552], [3.832, 5.718, -13.173], [0.069, 5.862, -13.143], [5.81, 1.109, -12.976], [1.958, 1.138, -12.975], [0.009, 3.169, -12.731], [3.879, 3.095, -12.547], [7.724, 8.298, -11.83], [2.798, 7.58, -11.751], [5.477, 7.571, -11.658], [5.802, 10.397, -11.5], [1.92, 10.446, -11.489], [5.866, 4.819, -11.386], [1.864, 4.798, -11.355], [0.017, 0.727, -11.367], [3.878, 0.606, -11.247], [5.652, 2.458, -11.07], [2.09, 2.481, -11.063], [3.846, 9.477, -10.8], [7.738, 6.222, -10.612], [3.86, 5.753, -10.539], [7.738, 9.971, -10.228], [7.732, 2.968, -10.077], [4.02, 7.77, -9.219], [5.872, 5.741, -9.002], [1.894, 5.75, -9.007], [2.046, 9.672, -8.988], [5.749, 9.679, -8.95], [6.05, 1.887, -8.742], [1.679, 1.9, -8.733], [1.915, 7.708, -7.618], [5.844, 7.686, -7.553], [5.794, 3.888, -7.506], [1.946, 3.899, -7.496], [1.984, 11.542, -7.517], [5.765, 11.548, -7.5], [3.869, 0.007, -6.107], [3.87, 3.883, -6.126], [3.87, 7.726, -6.181], [0.009, -0.017, -6.153], [0.0, 3.88, -6.139], [0.03, 7.738, -6.152], [3.869, 1.935, -4.788], [3.869, 5.804, -4.788], [3.869, 9.673, -4.788], [0.0, 1.935, -4.788], [0.0, 5.804, -4.788], [0.0, 9.673, -4.788], [5.804, 9.673, -3.42], [5.804, 1.935, -3.42], [5.804, 5.804, -3.42], [1.935, 9.673, -3.42], [1.935, 1.935, -3.42], [1.935, 5.804, -3.42], [5.804, 11.608, -2.052], [5.804, 3.869, -2.052], [5.804, 7.738, -2.052], [1.935, 11.608, -2.052], [1.935, 3.869, -2.052], [1.935, 7.738, -2.052], [0.0, 7.738, -0.684], [0.0, 0.0, -0.684], [0.0, 3.869, -0.684], [3.869, 7.738, -0.684], [3.869, 0.0, -0.684], [3.869, 3.869, -0.684], [0.0, 9.673, 0.684], [0.0, 1.935, 0.684], [0.0, 5.804, 0.684], [3.869, 9.673, 0.684], [3.869, 1.935, 0.684], [3.869, 5.804, 0.684], [1.935, 5.804, 2.052], [1.935, 9.673, 2.052], [1.935, 1.935, 2.052], [5.804, 5.804, 2.052], [5.804, 9.673, 2.052], [5.804, 1.935, 2.052], [1.935, 7.738, 3.42], [1.935, 11.608, 3.42], [1.935, 3.869, 3.42], [5.804, 7.738, 3.42], [5.804, 11.608, 3.42], [5.804, 3.869, 3.42], [3.869, 3.869, 4.788], [3.869, 7.738, 4.788], [3.869, 0.0, 4.788], [7.738, 3.869, 4.788], [7.738, 7.738, 4.788], [7.738, 0.0, 4.788], [3.869, 5.802, 6.16], [3.868, 9.655, 6.166], [3.868, 1.954, 6.17], [7.738, 5.802, 6.16], [7.738, 9.655, 6.166], [7.738, 1.954, 6.17], [5.803, 9.626, 7.526], [1.934, 5.794, 7.519], [5.803, 5.794, 7.519], [1.934, 9.626, 7.526], [5.803, 1.996, 7.533], [1.934, 1.997, 7.533], [5.803, 11.608, 8.806], [1.934, 11.608, 8.806], [1.936, 7.682, 8.945], [5.805, 7.683, 8.945], [5.804, 3.93, 8.97], [1.935, 3.93, 8.97], [3.869, 0.031, 10.157], [7.738, 0.031, 10.157], [3.871, 7.612, 10.321], [0.002, 7.611, 10.321], [7.739, 3.926, 10.357], [3.87, 3.926, 10.357], [7.734, 9.631, 11.558], [3.865, 9.632, 11.559], [3.87, 1.852, 11.622], [0.001, 1.852, 11.621], [1.93, 10.838, 11.925], [5.8, 10.838, 11.925], [3.869, 6.124, 12.24], [7.737, 6.125, 12.242], [5.805, 1.88, 12.732], [1.935, 1.88, 12.732], [7.738, 3.89, 12.826], [3.869, 3.89, 12.826], [1.932, 8.471, 13.156], [5.798, 8.471, 13.158], [1.934, 5.831, 13.498], [5.802, 5.831, 13.499], [-0.003, 10.081, 13.847], [3.866, 10.086, 13.85], [1.929, 0.049, 14.523], [5.804, 0.048, 14.523], [7.735, 7.497, 14.563], [3.866, 7.499, 14.564], [3.868, 1.762, 14.721], [7.738, 1.769, 14.724], [5.801, 3.434, 14.719], [1.933, 3.435, 14.719], [7.734, 4.912, 15.416], [3.867, 4.912, 15.416], [5.801, 9.202, 15.611], [1.932, 9.202, 15.61], [1.933, 6.558, 16.1], [5.8, 6.558, 16.108], [7.734, 11.128, 16.401], [3.866, 11.128, 16.404], [1.932, 1.452, 16.782], [5.803, 1.455, 16.78], [7.736, 8.676, 17.097], [3.864, 8.675, 17.101], [7.741, 2.886, 17.115], [3.861, 2.882, 17.107], [1.93, 4.336, 17.47], [5.803, 4.325, 17.475], [7.738, 6.255, 17.836], [3.866, 6.249, 17.839], [1.932, 10.809, 18.094], [5.799, 10.814, 18.102], [1.933, 8.14, 18.591], [5.8, 8.149, 18.588], [7.742, 0.896, 18.794], [3.859, 0.906, 18.8], [1.935, 2.412, 19.503], [5.803, 2.373, 19.46], [7.759, 4.11, 19.592], [3.846, 4.078, 19.56], [7.738, 9.859, 19.617], [3.862, 9.872, 19.621], [1.927, 5.785, 19.718], [5.809, 5.803, 19.669], [7.74, 7.24, 20.513], [3.865, 7.261, 20.497], [1.926, 0.026, 20.604], [5.803, 0.037, 20.598], [1.924, 8.877, 21.12], [5.802, 8.884, 21.118]]}, "structure_relaxed_in_r2scan": {"lattice_angstrom": [[7.738, 0.0, 0.0], [0.0, 11.608, 0.0], [-1.944, -4.302, 36.069]], "species": ["Rh", "Rh", "Rh", "Rh", "Ti", "Ti", "Ti", "Ti", "Rh", "Rh", "Ti", "Ti", "Rh", "Rh", "Rh", "Rh", "Rh", "Rh", "Ti", "Rh", "Rh", "Rh", "Rh", "Ti", "Ti", "P", "P", "P", "P", "P", "P", "Rh", "Rh", "Al", "Al", "Al", "Al", "Al", "Al", "P", "P", "P", "P", "P", "P", "Al", "Al", "Al", "Al", "Al", "Al", "P", "P", "P", "P", "P", "P", "Al", "Al", "Al", "Al", "Al", "Al", "P", "P", "P", "P", "P", "P", "Al", "Al", "Al", "Al", "Al", "Al", "P", "P", "P", "P", "P", "P", "Al", "Al", "Al", "Al", "Al", "Al", "P", "P", "P", "P", "P", "P", "Al", "Al", "Al", "Al", "Al", "Al", "P", "P", "P", "P", "P", "P", "Al", "Al", "Al", "Al", "Al", "Al", "P", "P", "P", "P", "P", "P", "Al", "Al", "Al", "Al", "Al", "Al", "P", "P", "P", "P", "Rh", "Rh", "P", "P", "Rh", "Rh", "Rh", "Rh", "Ti", "Ti", "Rh", "Rh", "Rh", "Rh", "Ti", "Ti", "Rh", "Rh", "Rh", "Rh", "Ti", "Ti", "Rh", "Rh", "Rh", "Rh", "Ti", "Ti", "Rh", "Rh", "Rh", "Rh", "Ti", "Ti", "Ti", "Ti", "Rh", "Rh", "Rh", "Rh", "Ti", "Ti", "Rh", "Rh", "Rh", "Rh", "Ti", "Ti", "Rh", "Rh", "Rh", "Rh", "Ti", "Ti", "Rh", "Rh", "Rh", "Rh", "Ti", "Ti"], "cartesian_positions_angstrom": [[1.95, 6.218, -14.732], [5.818, 6.146, -14.633], [7.674, 8.13, -14.552], [3.973, 8.096, -14.358], [1.922, 3.66, -14.095], [5.833, 3.698, -14.077], [5.809, 9.563, -13.949], [1.933, 9.229, -13.778], [3.818, 10.982, -13.581], [0.08, 10.926, -13.561], [3.809, 5.722, -13.22], [0.112, 5.938, -13.141], [5.801, 1.194, -12.989], [1.944, 1.225, -12.989], [-0.002, 3.257, -12.742], [3.879, 3.153, -12.561], [7.74, 8.333, -11.787], [2.776, 7.537, -11.788], [5.526, 7.532, -11.885], [5.798, 10.416, -11.519], [1.954, 10.448, -11.507], [5.859, 4.871, -11.344], [1.89, 4.805, -11.302], [0.003, 0.78, -11.393], [3.896, 0.626, -11.253], [5.594, 2.483, -11.032], [2.153, 2.476, -11.025], [3.88, 9.408, -10.922], [7.767, 6.234, -10.61], [3.864, 5.785, -10.558], [7.741, 10.146, -10.204], [7.736, 2.932, -10.142], [4.007, 7.795, -9.262], [5.883, 5.727, -8.991], [1.882, 5.713, -8.973], [2.064, 9.63, -9.036], [5.752, 9.646, -9.003], [6.059, 1.882, -8.738], [1.675, 1.884, -8.732], [1.914, 7.687, -7.626], [5.842, 7.673, -7.583], [5.781, 3.879, -7.492], [1.952, 3.869, -7.474], [1.985, 11.51, -7.538], [5.762, 11.524, -7.519], [3.868, 0.005, -6.13], [3.871, 3.881, -6.119], [3.873, 7.725, -6.201], [0.007, -0.029, -6.179], [-0.007, 3.878, -6.143], [0.018, 7.741, -6.173], [3.869, 1.935, -4.788], [3.869, 5.804, -4.788], [3.869, 9.673, -4.788], [0.0, 1.935, -4.788], [0.0, 5.804, -4.788], [0.0, 9.673, -4.788], [5.804, 9.673, -3.42], [5.804, 1.935, -3.42], [5.804, 5.804, -3.42], [1.935, 9.673, -3.42], [1.935, 1.935, -3.42], [1.935, 5.804, -3.42], [5.804, 11.608, -2.052], [5.804, 3.869, -2.052], [5.804, 7.738, -2.052], [1.935, 11.608, -2.052], [1.935, 3.869, -2.052], [1.935, 7.738, -2.052], [0.0, 7.738, -0.684], [0.0, 0.0, -0.684], [0.0, 3.869, -0.684], [3.869, 7.738, -0.684], [3.869, 0.0, -0.684], [3.869, 3.869, -0.684], [0.0, 9.673, 0.684], [0.0, 1.935, 0.684], [0.0, 5.804, 0.684], [3.869, 9.673, 0.684], [3.869, 1.935, 0.684], [3.869, 5.804, 0.684], [1.935, 5.804, 2.052], [1.935, 9.673, 2.052], [1.935, 1.935, 2.052], [5.804, 5.804, 2.052], [5.804, 9.673, 2.052], [5.804, 1.935, 2.052], [1.935, 7.738, 3.42], [1.935, 11.608, 3.42], [1.935, 3.869, 3.42], [5.804, 7.738, 3.42], [5.804, 11.608, 3.42], [5.804, 3.869, 3.42], [3.869, 3.869, 4.788], [3.869, 7.738, 4.788], [3.869, 0.0, 4.788], [7.738, 3.869, 4.788], [7.738, 7.738, 4.788], [7.738, 0.0, 4.788], [3.868, 5.804, 6.159], [3.869, 9.652, 6.162], [3.87, 1.963, 6.159], [7.738, 5.804, 6.159], [7.738, 9.652, 6.162], [7.738, 1.963, 6.159], [5.803, 9.641, 7.536], [1.934, 5.805, 7.531], [5.803, 5.804, 7.531], [1.934, 9.64, 7.535], [5.804, 2.011, 7.531], [1.934, 2.012, 7.529], [5.803, 11.631, 8.783], [1.934, 11.632, 8.78], [1.933, 7.688, 8.955], [5.802, 7.688, 8.955], [5.803, 3.943, 8.979], [1.934, 3.942, 8.979], [3.866, 0.011, 10.15], [7.739, 0.009, 10.151], [3.868, 7.595, 10.337], [-0.002, 7.594, 10.338], [7.738, 3.894, 10.368], [3.868, 3.892, 10.369], [7.735, 9.636, 11.54], [3.867, 9.638, 11.538], [3.868, 1.86, 11.596], [-0.001, 1.862, 11.59], [1.932, 10.821, 11.958], [5.801, 10.824, 11.955], [3.868, 6.115, 12.266], [7.735, 6.116, 12.267], [5.804, 1.862, 12.757], [1.932, 1.861, 12.758], [7.737, 3.879, 12.894], [3.868, 3.879, 12.892], [1.93, 8.485, 13.142], [5.803, 8.488, 13.141], [1.932, 5.83, 13.53], [5.802, 5.832, 13.534], [-0.003, 10.104, 13.842], [3.868, 10.103, 13.839], [1.934, 0.074, 14.495], [5.8, 0.073, 14.494], [7.737, 7.503, 14.563], [3.867, 7.504, 14.559], [3.867, 1.753, 14.744], [7.736, 1.751, 14.747], [5.804, 3.455, 14.709], [1.929, 3.456, 14.709], [7.734, 4.953, 15.47], [3.866, 4.949, 15.47], [5.8, 9.186, 15.584], [1.935, 9.189, 15.578], [1.937, 6.558, 16.132], [5.797, 6.559, 16.141], [7.739, 11.084, 16.388], [3.865, 11.084, 16.388], [1.932, 1.41, 16.792], [5.801, 1.407, 16.791], [7.742, 8.65, 17.082], [3.864, 8.651, 17.096], [7.739, 2.88, 17.084], [3.861, 2.874, 17.075], [1.925, 4.346, 17.487], [5.804, 4.344, 17.492], [7.74, 6.269, 17.878], [3.863, 6.261, 17.889], [1.933, 10.767, 18.067], [5.802, 10.772, 18.069], [1.934, 8.137, 18.646], [5.799, 8.139, 18.635], [7.748, 0.854, 18.77], [3.857, 0.872, 18.781], [1.939, 2.362, 19.485], [5.8, 2.33, 19.445], [7.754, 4.063, 19.601], [3.845, 4.017, 19.548], [7.732, 9.829, 19.617], [3.872, 9.852, 19.616], [1.917, 5.751, 19.721], [5.81, 5.754, 19.714], [7.735, 7.236, 20.534], [3.866, 7.263, 20.52], [1.93, -0.033, 20.584], [5.808, -0.014, 20.567], [1.924, 8.854, 21.138], [5.806, 8.838, 21.138]]}}], "notes_on_the_results": {"notes": ["in cell 3 the two interfaces together are rich in the semiconductor's anions, as the search could choose among a face's endings and add atoms; a real contact with fewer to draw on could have another barrier", "in 2 of its 3 cells the two crystals have mixed, so the interface isn't abrupt: the barrier there is that of the mixed layer found, and not of the contact's own crystal and face, and the interface energy includes the heat of that reaction, as far as this thin cell and short search let it go", "the search could add or remove atoms at the chemical potentials given, as if from a reservoir, and the interface energy includes what that gained; had the two crystals been their only source, with pure elements left over, the same cells would give 1.43 J/m², or less if those elements reacted in turn"]}, "run_times": ["structure search with the learned potential PET-MAD, 4 runs (187 to 225 atoms): 770 to 1,218 s each on 16 vCPUs (AMD EPYC, Intel Xeon).", "r²SCAN relaxation in our DFT code, 3 runs (187 to 225 atoms): 304 to 969 s each on 16 vCPUs (AMD EPYC, Intel Xeon).", "r²SCAN single point in our DFT code (225 atoms): 607 s on 60 vCPUs (AMD EPYC).", "r²SCAN single point in our DFT code (225 atoms): 256 s on 60 vCPUs (AMD EPYC).", "r²SCAN single point in our DFT code (187 atoms): 216 s on 16 vCPUs (Intel Xeon)."]}